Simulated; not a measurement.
{"formula": "Ca2PbHgCl8", "space_group": "P2/m", "property": "refractive index and optical absorption", "method": {"name": "r²SCAN+rVV10 by independent particles, moved to HSE06's gap, without excitons, local fields, phonons or spin–orbit coupling", "program": "dft", "known_error": "In our tests on 54 crystals with direct gaps over 1.2 eV, it missed the refractive index measured below the gap by 3% on average, while Abbe numbers were about a quarter too high, and absorption near the edge was often only half the measured."}, "notes": ["If p, d or f levels of Pb and Hg form a band edge, spin–orbit coupling mixes them, which can brighten a weak or forbidden transition, though not one that parity forbids.", "The onsets share the error of HSE06's gap. In our tests on 150 semiconductors to which it gave 1 to 4 eV, HSE06 missed the measured gap by 0.3 eV on average, and was up to about 1 eV too narrow in ionic ones.", "In our tests on five halides of Tl or Pb, HSE06's gap with the coupling was 0.4 to 1.0 eV narrower than the measured one.", "Coordinates of k are in the reciprocal axes of the conventional cell.", "The remaining notes are on the crystal's structure and ground state.", "Without spin–orbit coupling, the gap in r²SCAN+rVV10 of a halide of Tl or Pb is typically about 10% too narrow."], "values": {"refractive_index_at_long_wavelengths": 1.85, "electronic_permittivity": 3.43, "refractive_index_at_589_nm": 1.9, "refractive_index_at_589_nm_by_polarisation": {"at 40° from c": 1.87, "at 40° from a": 1.89, "along b": 1.93}, "birefringence_at_long_wavelengths": 0.052, "birefringence_at_589_nm": 0.057, "abbe_number": 27, "onset_of_direct_absorption_at_1_per_μm_eV": 4.1, "onset_above_band_gap_eV": 0.37, "onset_of_direct_absorption_at_10_per_μm_eV": 4.2, "direct_absorption_at_589_nm_per_μm": 0, "efficiency_of_an_ideal_solar_cell_0.5_μm_thick_by_direct_absorption_percent": 0.0}, "structure": {"cell": {"a": 6.203, "b": 8.319, "c": 6.483, "beta": 90.24}, "sites": [["Ca", "2i", 0, 0.2571, 0], ["Pb", "1g", 0.5, 0, 0.5], ["Hg", "1h", 0.5, 0.5, 0.5], ["Cl", "2m", 0.2341, 0, 0.8605], ["Cl", "2n", 0.2452, 0.5, 0.8438], ["Cl", "4o", 0.2532, 0.2674, 0.3467]], "relaxed_in": "r²SCAN+rVV10", "starting_structure": "a calculated one from the Alexandria database"}, "ground_state": {"method": "r²SCAN+rVV10", "program": "dft", "energy_above_hull_meV_per_atom": 47, "magnetic_order": "none"}, "notes_on_the_results": {"notes": ["Every transition is moved up by 0.80 eV, which makes the least direct gap 4.10 eV, as in HSE06. The band gap in HSE06 is 3.73 eV, and without phonons nothing is absorbed between the two.", "The transition across r²SCAN+rVV10's least direct gap, at a point near k = (0.04, 0.04, 0.37), is weak: its Kane energy 2|p|²/m is 0.18 eV, as a mean over polarisations. The first transition at that point whose mean Kane energy is 1 eV or more lies 1.99 eV higher.", "The polarisations' onsets lie close together: their spread, from where one reaches 1 per μm to where all do, is 0.07 eV.", "Up to 11 eV, the mean ε₂, smoothed by 0.1 eV, has 6 peaks, of which the lowest in energy and the most prominent are 0.44 at 4.2 eV, 4.6 at 6.2 eV, 4.2 at 8.0 eV and 3.3 at 10.2 eV."]}, "run_times": {"this_property": ["HSE06 single point with band energies (12 atoms, 36 k-points, bands at 8 k-points): 17 s on 16 vCPUs (Intel Xeon).", "r²SCAN+rVV10 single point with independent-particle optics (12 atoms, 60 k-points, 125 bands, k·p interpolation between the k-points): 79 s on 4 vCPUs (Intel Xeon).", "r²SCAN+rVV10 single point with independent-particle optics (12 atoms, 60 k-points, 1 k-point for the optics, 36 empty bands): 36 s on 4 vCPUs (Intel Xeon).", "Together these used 12 vCPU-minutes."]}}